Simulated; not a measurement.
{"formula": "Cs3Sc2US6", "space_group": "C2/m", "property": "orbital make-up of the electronic states", "method": {"name": "r²SCAN+rVV10, with Löwdin's projections of the states", "program": "our DFT code", "known_error": "In our tests on 61 crystals, our DFT code and VASP agreed within 0.05 eV on a centre and 1 point on a share nine times in ten, but another choice of orbitals often changes a share by 10 to 60% of itself, and typically moves a centre by 0.1 eV, or by 0.3 for an early metal's d and 0.7 for a metal's p."}, "notes": ["Our DFT code projects the states on free atoms' orbitals, made orthogonal by Löwdin's method, and our own script averages over energy, so counts and shares are approximate.", "A shell's centre is the mean energy of the middle 80% of its filled states, over all its element's atoms, and its marks are the means around their 10% and 90% points. Its count includes its share of the bonds, so a formally empty shell has one too.", "Energies are from the Fermi level, and states are counted down to −12 eV, or −17 for Cs 5p, Sc 3d, U 6d and S 3p. A shell may have gaps between its marks, so its centre is a mean and needn't be a level. Weight in a distant band can pull a mark far out, and the centre too.", "In reality the 5f states of U are much changed by spin–orbit coupling and by correlation, which are left out, so their figures are only a rough guide.", "Densities of states are of both spins, and are converged to about 5%, except beside narrow peaks and in dips. Those at the Fermi level are averaged over about 0.1 eV, so beside a steep edge they take in its tail.", "The empty d shell of Cs isn't projected on, though those of Ca, Sr and Ba are. So the other atoms' figures take in part of that weight, and can read up to about a fifth higher than they would beside one of those three.", "The rest of the states lies in shells that aren't named, such as most elements' outer s, or in no orbital, as between the atoms. Most metals' empty p shells aren't projected on, so their neighbours' counts and shares take in part of that weight.", "The d shells of Sc and U are wide enough to take in part of the neighbours' states, so their weight in the filled states and at the Fermi level can be too high.", "These states are calculated without spin–orbit coupling, which would split Cs 5p.", "The remaining notes are on the crystal's structure and ground state.", "A partly filled 5f shell has several states in r²SCAN, and a calculation can end in one that is up to 0.1 eV per atom above the lowest, with another gap and another ranking of the magnetic orders.", "The ground state's moments on uranium are the spins alone, without the orbital moments that spin–orbit coupling brings. The real moments on uranium, and their order, may be quite different, or they may vanish.", "r²SCAN puts the filled 5f levels of uranium too high and the empty ones too low, which can close a gap, and then makes its magnetic order unreliable.", "r²SCAN+rVV10 can give a metal moments that are too large, or that the real one lacks, and can choose the wrong order."], "caution": "Some of these results are doubtful; see the notes after them.", "structure": {"cell": {"a": 6.863, "b": 11.884, "c": 8.298, "beta": 106.01}, "sites": [["Cs", "2a", 0, 0, 0], ["Cs", "4g", 0, 0.3354, 0], ["Sc", "4h", 0, 0.1668, 0.5], ["U", "2d", 0, 0.5, 0.5], ["S", "4i", 0.2086, 0, 0.6774], ["S", "8j", 0.2348, 0.3247, 0.6785]], "relaxed_in": "r²SCAN+rVV10", "starting_structure": "a calculated one from the Alexandria database"}, "values": {"filled_shells": {"Cs 5p": {"electrons_per_atom": 5.9, "centre_eV": -10.44, "lower_mark_eV": -11.2, "upper_mark_eV": -10.0}, "Sc 3d": {"electrons_per_atom": 1.6, "centre_eV": null, "lower_mark_eV": null, "upper_mark_eV": -2.3}, "U 6d": {"electrons_per_atom": 2.1, "centre_eV": null, "lower_mark_eV": null, "upper_mark_eV": -3.4}, "U 5f": {"electrons_per_atom": 3.1, "centre_eV": -0.39, "lower_mark_eV": -2.9, "upper_mark_eV": -0.1}, "S 3p": {"electrons_per_atom": 4.9, "centre_eV": -3.79, "lower_mark_eV": -5.0, "upper_mark_eV": -2.8}}, "states_at_the_fermi_level_per_eV_per_atom": 0.16, "mean_states_per_eV_per_atom_in_ranges_from_the_fermi_level": {"−1.5 to 0 eV": 0.17, "−0.3 to 0 eV": 0.83, "0 to 0.3 eV": 0.17, "0 to 1.5 eV": 0.7}, "shares_at_the_fermi_level_percent": {"U 5f": 73, "Sc 3d": 12, "S 3p": 4, "U 6d": 4, "the rest": 7}, "states_at_the_fermi_level_per_eV_per_atom_of_its_element": {"Sc 3d": 0.11, "U 6d": 0.072, "U 5f": 1.4, "S 3p": 0.014}}, "ground_state": {"method": "r²SCAN+rVV10", "program": "our DFT code", "energy_above_hull_meV_per_atom": 13, "magnetic_order": "ferromagnetic", "kind_of_order_is_decided_in_this_method": false}, "notes_on_the_results": {"notes": ["Part of Sc 3d lies far down, among the s bands, which pull its lower mark down to −10.0 eV, and can pull its centre too, which comes out at −4.14 eV, so neither is given as a value.", "Part of U 6d lies far down, among the s bands, which pull its lower mark down to −13.7 eV, and can pull its centre too, which comes out at −5.92 eV, so neither is given as a value.", "Averaged over about 0.1 eV, the curve that gives the ranges' means has 0.291 at its own Fermi level, so the figures at the Fermi level depend much on how the states are smeared and sampled.", "Within 1.5 eV of the Fermi level the density of states, per eV and atom and averaged over about 0.1 eV, is highest (1.41) at +1.30 eV. Unaveraged, it is under 0.002, as in a gap or a very light band, from about −2.37 to −0.27 eV.", "The remaining notes are on the crystal's structure and ground state.", "The magnetic order is undecided, since the lowest states are too close to rank with confidence.", "The ground state's bands, in r²SCAN+rVV10, touch or overlap only slightly, and that functional can close a real gap."]}, "run_times": {"this_property": ["Our DFT code, r²SCAN+rVV10 single point with density of states (12 atoms, 180 k-points, 1,296-point k-mesh for the density of states, spin-polarised): 11 min on 16 vCPUs (Intel Xeon)."]}}